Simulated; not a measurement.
{"formula": "Sr3SeO6", "space_group": "P2_1/c", "property": "Seebeck coefficient against doping and temperature", "of": {"carriers": "holes"}, "method": {"name": "Boltzmann equation at a constant relaxation time, on HSE06's bands with spin–orbit coupling, as our own script fitted them to its levels and r²SCAN's", "program": "The DFT code and BoltzTraP2 26.3.1", "known_error": "In our only tests with gaps over 1 eV in r²SCAN, on three oxides and TiCoSb, whose gaps reach 2.2 eV, it fell short of all 14 measured coefficients, typically by a third. Our checks add no k-points between the lines that a note describes, so a value can occasionally be off by several times what they show, above all where many bands cross near an edge, as in a supercell."}, "notes": ["Each mass is that of one parabolic band with as many holes and the same conductivity or Seebeck coefficient.", "The values without an axis are for grains of all orientations side by side. In so low a symmetry the axes are the conductivity's principal ones, which are found anew at each doping and temperature.", "While one sign of carrier conducts, the coefficient depends on how the relaxation time changes with energy, and not on its length. The second set of values has scattering in proportion to the density of states, which in doped crystals missed measurements by more, nearly always falling short, and sometimes had the wrong sign.", "Doping only moves the Fermi level in the static crystal's bands, which is crude at 10²¹ per cm³. Phonon drag and polarons are left out, and whether the crystal can be so doped or so heated isn't calculated.", "The remaining notes are on the crystal's structure and ground state.", "The crystal lies 26 meV per atom above another structure of this formula, one built by analogy with a form of Sr₃WO₆, in space group Cc.", "The gap in r²SCAN is typically 20 to 30% too narrow, by our tests."], "caution": "Some of these results are doubtful; see the notes after them.", "values": {"net_doping_per_cm3": [1e+18, 1e+19, 1e+20, 1e+21], "seebeck_coefficient_microvolt_per_K": {"300 K": [781, 583, 385, 192], "600 K": [858, 659, 461, 265], "900 K": [908, 709, 511, 315]}, "seebeck_coefficient_with_scattering_by_density_of_states_microvolt_per_K": {"300 K": [728, 529, 333, 150], "600 K": [837, 638, 440, 248], "900 K": [904, 706, 508, 313]}, "seebeck_coefficient_by_axis_microvolt_per_K": {"best conducting": {"300 K": [786, 588, 390, 199], "600 K": [863, 665, 467, 270], "900 K": [908, 710, 511, 314]}, "second": {"300 K": [776, 578, 380, 186], "600 K": [847, 648, 450, 254], "900 K": [901, 702, 504, 308]}, "third": {"300 K": [779, 580, 383, 190], "600 K": [862, 663, 465, 270], "900 K": [915, 717, 518, 322]}}, "conductivity_over_relaxation_time_1e18_per_ohm_m_s": {"300 K": [0.0031, 0.031, 0.3, 2.7], "600 K": [0.0019, 0.019, 0.19, 1.8], "900 K": [0.0015, 0.015, 0.15, 1.5]}, "conductivity_over_relaxation_time_by_axis_1e18_per_ohm_m_s": {"best conducting": {"300 K": [0.0038, 0.038, 0.37, 3.3], "600 K": [0.0024, 0.024, 0.24, 2.3], "900 K": [0.002, 0.02, 0.2, 2.0]}, "second": {"300 K": [0.0031, 0.031, 0.3, 2.6], "600 K": [0.0017, 0.017, 0.17, 1.6], "900 K": [0.0014, 0.014, 0.14, 1.3]}, "third": {"300 K": [0.0024, 0.024, 0.23, 2.0], "600 K": [0.0014, 0.014, 0.14, 1.4], "900 K": [0.0012, 0.012, 0.12, 1.2]}}, "fermi_level_below_the_valence_band_top_eV": {"300 K": [-0.18, -0.12, -0.06, 0.0], "600 K": [-0.42, -0.3, -0.18, -0.06], "900 K": [-0.67, -0.49, -0.31, -0.13]}, "conductivity_mass_in_electron_masses": {"300 K": [9.2, 9.2, 9.3, 11], "600 K": [15, 15, 15, 16], "900 K": [18, 18, 18, 19]}, "seebeck_mass_in_electron_masses": {"300 K": [9.3, 9.3, 9.3, 9.0], "600 K": [8.4, 8.4, 8.4, 8.3], "900 K": [8.2, 8.2, 8.2, 8.2]}, "highest_power_factor_over_relaxation_time_1e10_W_per_m_K2_s": {"300 K": 9.9, "600 K": 12, "900 K": 15}, "doping_at_that_power_factor_per_cm3": {"300 K": 1e+21, "600 K": 1e+21, "900 K": 1e+21}, "seebeck_coefficient_at_that_power_factor_microvolt_per_K": {"300 K": 192, "600 K": 265, "900 K": 315}, "gap_of_these_bands_eV": 4.75}, "structure": {"cell": {"a": 5.78, "b": 5.84, "c": 9.974, "beta": 124.71}, "sites": [["Sr", "2a", 0, 0, 0], ["Sr", "4e", 0.26, 0.0369, 0.7506], ["Se", "2d", 0.5, 0, 0.5], ["O", "4e", 0.2116, 0.0236, 0.2869], ["O", "4e", 0.2881, 0.6816, 0.0368], ["O", "4e", 0.3694, 0.2494, 0.0452]], "relaxed_in": "r²SCAN", "starting_structure": "a calculated one from the Alexandria database"}, "ground_state": {"method": "r²SCAN", "program": "dft", "energy_above_hull_meV_per_atom": 26, "magnetic_order": "none"}, "notes_on_the_results": {"notes": ["The holes are so heavy that they may hop rather than move in bands, which the calculation assumes.", "The bands are r²SCAN's, corrected by a fit to HSE06's own levels at 38 k-points. Near the edges the fit misses a point that is left out of it by about 2 meV, on average.", "The bands have a gap of 4.75 eV, against a gap of 3.49 eV in r²SCAN with spin–orbit coupling.", "Within 0.3 eV of their top, the valence bands have maxima at the zone-boundary point k = (0, 0.5, 0.5) (one valley, shared by 2 bands), at the zone-boundary point k = (0.5, 0, 0) (one valley, 0.02 eV lower), at the zone-boundary point k = (0.5, 0, 0) (one valley, 0.14 eV lower), at the zone-boundary point k = (0.5, 0, −0.5) (one valley, 0.16 eV lower) and further off at other points. Here k is in the reciprocal axes of the conventional cell. Valleys with a barrier of under 15 meV between them count as one. Where two bands cross, the interpolation can make the crossing look like a valley.", "The sums count the calculated bands' states within 1.2 eV of the band edges, with BoltzTraP2's limit on the Fermi function's argument (fd._FD_XMAX) set to 60. For the second set, our script finds the mean squared velocity at each energy in bins of 0.005 meV, on up to eight randomly shifted k-meshes.", "BoltzTraP2 interpolated the bands from 679 k-points that symmetry leaves distinct, and misses further points near the edges by about 1 meV. The crystal's lattice planes lie up to 8.2 Å apart, so each k-point near a band edge was put on a line of 12 across the zone, at right angles to those planes. As a check, the sums were repeated with lines of half as many, and with a Fourier series that is smoother from one line to the next, each time with other random shifts. That changes the given tables of Seebeck coefficients and conductivities by 2% or less, with a coefficient's size taken as at least 86 μV/K and at most 500.", "The highest power factor is sought among the dopings of 10¹⁷ to 10²¹ per cm³ that give the coefficient the carriers' own sign, and leave the Fermi level within 0.5 eV of the gap. At 300, 600 and 900 K it is still rising at one of those limits."]}, "run_times": {"this_property": ["r²SCAN+SOC single point with band energies, 7 runs (20 atoms, 36 k-points): from 17 s (bands at 5 k-points) to 70 s (bands at 48 k-points) on 16 vCPUs (Intel Xeon), summing to 4.8 min.", "Gaussian-process model of a hybrid's correction to the bands, 3 runs: 1 to 4 s each on 4 vCPUs, summing to 7 s.", "HSE06+SOC single point with band energies, 3 runs (20 atoms, 18 k-points, light settings): from 98 s to 1.9 min (both of those: bands at 9 k-points) on 32 vCPUs (Intel Xeon), summing to 5.3 min.", "r²SCAN+SOC single point with band energies, 5 runs (20 atoms, 36 k-points): from 60 s (bands at 97 k-points) to 6.9 min (bands at 96 k-points) on 16 vCPUs (Intel Xeon), summing to 11 min.", "BoltzTraP2, band interpolation and Boltzmann transport, 3 runs (20 atoms, 16 bands): from 27 s (679 irreducible k-points) to 31 s (388 irreducible k-points) on 4 vCPUs (AMD EPYC), summing to 87 s.", "BoltzTraP2, band interpolation and search for valleys (20 atoms, 16 bands, 204 irreducible k-points): 3 s on 4 vCPUs (AMD EPYC).", "Together these used 7.3 vCPU-hours."]}}